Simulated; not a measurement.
{"formula": "Mg5Pt4Cu", "space_group": "P4/mmm", "property": "optical response and colour of a metal", "method": {"name": "r²SCAN", "program": "dft", "known_error": "In our tests on 21 metals, its reflectance near 633 nm missed the measured one by 4 percentage points in the median, but by 19 to 28 in copper, TiN and AuAl₂, and in an earlier test by 38 in VN."}, "notes": ["The spectrum is that of independent particles, without local fields or spin–orbit coupling. The free electrons' damping isn't calculated, but taken as 0.1 eV. The transitions between bands are smeared by 0.1 eV, and their lifetimes, which would smooth peaks and dips, are left out.", "A reflectance is a flat surface's at normal incidence, and the colour is that of its mirror reflection in daylight. They and ε are means over polarisations. The film is free-standing and has that mean ε, and the sunlight is AM1.5G. The sphere is far smaller than the wavelength, and a value for a range is a mean over photon energy.", "The lowest plasmon is taken as the first energy at which ε₁ rises through zero with an ε₂ under 2, or under 5 if that zero is sharp. The strongest peak of energy loss can lie far higher. Over 8 eV ε₁ often grazes zero, so the plasmon can be many eV wide, and another zero could have counted. Its energy hasn't been tested against measurement."], "structure": {"cell": {"a": 3.002, "c": 17.064}, "sites": [["Mg", "1a", 0, 0, 0], ["Mg", "2g", 0, 0, 0.2017], ["Mg", "2g", 0, 0, 0.4014], ["Pt", "2h", 0.5, 0.5, 0.1012], ["Pt", "2h", 0.5, 0.5, 0.3032], ["Cu", "1d", 0.5, 0.5, 0.5]], "relaxed_in": "r²SCAN", "starting_structure": "a calculated one from the Alexandria database"}, "values": {"unscreened_plasma_energy_of_free_electrons_eV": 6.57, "least_unscreened_plasma_energy_over_polarisations_eV": 6.16, "polarisation_of_plasmon_and_onset": "along c", "lowest_plasmon_eV": 15.61, "interband_onset_eV": null, "reflectance_percent": {"450 nm": 63, "550 nm": 68, "633 nm": 70, "650 nm": 70}, "permittivity_at_633_nm": {"ε1": -14, "ε2": 16}, "interband_ε2": {"0.5 eV": 75, "0.75 eV": 37, "1 eV": 26, "1.25 eV": 23, "1.5 eV": 20, "2 eV": 15, "3 eV": 8.5, "5 eV": 4.5}, "plasmonic_quality_−ε1/ε2_at_633_nm": 0.83, "colour_CIELAB": {"L*": 86, "a*": 0, "b*": 4, "C*": 4}, "sunlight_absorbed_by_an_opaque_piece_percent": 27, "daylight_through_a_10_nm_film_percent": 27, "width_of_hyperbolic_range_eV": 0.0, "absorption_of_a_small_sphere_in_water_um2_per_um3": {"400 to 700 nm": 19, "700 to 1350 nm": 3.8}, "mean_interband_ε2_from_800_to_2500_nm": 32}, "ground_state": {"method": "r²SCAN", "program": "dft", "energy_above_hull_meV_per_atom": 36, "magnetic_order": "none"}, "notes_on_the_results": {"notes": ["The free electrons' plasma energy is 6.57 eV (6.2 across c and 7.3 along c). The plasmon is given for light polarised along c, where the crystal conducts best. That polarisation's ε₁ first rises through zero at 7.05 eV, but with an ε₂ of 2.5 that is too damped to count as a plasmon. With such a loss a zero counts only if its width is under a fifth of its energy, and this one's width is 4.72 eV. The lowest zero that is sharp, or has little loss, is the plasmon at 15.61 eV.", "For light polarised along c, the ε₂ of the transitions between bands is already over 1 at 0.3 eV, the lowest energy that is looked at, so no onset is given. A clear window, in which it stays under 1 just above the plasmon, is looked for only where the plasmon lies under 5 eV.", "At 633 nm, by axis, ε is −11 + 17i across c and −19 + 16i along c. Depending on the polarisation, it reflects 66% across c and 76% along c, a contrast of 10 points.", "The absorption of a small sphere of it in water has no strong, clear peak between 0.5 and 5 eV, but rises to 96 μm² per μm³ by 5 eV. The sphere's plasmon needs ε₁ near −3.5 and a small ε₂.", "From 7.05 eV to 7.57 eV, ε₁ is negative for one polarisation and positive for another. But to count as hyperbolic it has to be larger in size than ε₂ in both, and no such range is 0.05 eV wide. Within that stretch it comes nearest at 7.18 eV, where ε is −0.17 + 2.8i across c and 0.15 + 2.5i along c."]}, "run_times": {"this_property": ["r²SCAN single point with independent-particle optics (10 atoms, 392 k-points, 139 bands, k·p interpolation between the k-points): 2.4 min on 4 vCPUs (AMD EPYC)."]}}